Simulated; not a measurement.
{"film": "amorphous InGaZnO₄ of low density (5.24 g/cm³)", "defect": "an oxygen vacancy", "method": "Plane-wave PAW DFT in VASP 6.6.1, with the potentials In_d, Ga_d_GW, Zn, O and H, at 450 eV, in a periodic amorphous cell of about 72 metal atoms, made self-consistent at the one k-point (¼, ¼, ¼). Each run begins with a rough one in PBEsol, which in a charged cell gives a BRMIX warning, as it starts from neutral atoms. Every run is a single point at a structure that r²SCAN relaxed in our DFT code, in a cell that a learned potential had quenched. A defect's structure is a minimum from a search about one site. It needn't be the lowest there, nor its charge the stable one. The cell has one defect for about 100 O, and a uniform background cancels any charge. Its O are matched to the perfect film's by the least movement, which also names any vacant site, and a distance from the defect is from the nearest of that site and its H. r²SCAN and LAK are meta-GGAs, and HSE06 is a screened hybrid. A quadrupole coupling, as NMR sees it, is C_Q = eQV_zz/h, where V_zz is the largest principal value in size of the electric field gradient at the nucleus, with the atoms at rest and no spin. η is that tensor's asymmetry, from 0 to 1, and near 1 the sign of C_Q means little. Q is 2.85783 for ²H, −25.58 for ¹⁷O, 772 for ¹¹⁵In, 107 for ⁷¹Ga and 122 for ⁶⁷Zn, in mb (Pyykkö, Mol. Phys. 116, 1328, 2018), the last good to 8%. The cores are frozen, so their polarisation is left out. The atoms described are any H, any hydroxyl's O, the nearest metal to any H on metal and, where electrons are trapped, the nearby metal or pair of metals whose spheres gain most s electrons in r²SCAN. Beside an H, those must also match the metals that hold the electrons in our DFT code. If that leaves no O or no metal, the most changed one is added, which is that within 4 Å whose 1s level the defect moves most, up or down. In, Ga and Zn count as bonded to O within 2.65, 2.35 and 2.5 Å, and to H within 2.45, 2.2 and 2.25, and H to O within 1.3.", "film's_making": "The film is modelled by 8 cubic, periodic and stoichiometric cells of 168 atoms, with no surface and no hydrogen of their own. A learned potential cooled each from a melt, at 10 K/ps from 1,900 to 700 K, in a swollen box that it then released, which left it less dense, with wider voids. r²SCAN relaxed the cells to zero pressure, though a cube keeps a shear stress of about 1 GPa, and aged them: it put a vacancy (neutral, and +2) or a proton at each O, or a hydride beside each metal atom, relaxed, undid that and relaxed again, and kept any form that was over 0.04 eV lower with no O–O or metal–metal bond. A wider search can still find lower ones. A sputtered or ALD film isn't made so, and its structure may differ.", "known_errors": "Against PySCF's r²SCAN with all electrons in 11 small molecules, the gradients at In, Ga and Zn were on average 10 to 12% too small with the usual potentials, and 2 to 4% with semicore ones, which free the next s and p shells. With either they were about 4% too small at O, and 3% too large at H. In four cells of amorphous InGaZnO₄, semicore potentials raised In's by 10%, Ga's by 9% and Zn's by 4%. No value here is corrected for that. In five defects' cells with the usual potentials, a cutoff of 600 eV or four k-points moved an element's in r²SCAN by under 1% on average. No larger cell was tried, and no second code has repeated a film.", "lab_check": "Against seven measured couplings of Zn, Ga and O in crystalline oxides and hydroxides, r²SCAN's median miss was 20%, which misses our bar of 15%, LAK's 20% and HSE06's 18%. r²SCAN's were 20 to 26% too small at three Ga, 43% at the one Zn, and up to 17% too large at three O. With semicore potentials, which we tried afterwards, its median miss was 18%. We found none at In or H, or in a film.", "series": "Quadrupole couplings: oxygen vacancies in amorphous InGaZnO₄ of low density (5.24 g/cm³)", "cell": {"name": "cell 1, site 128", "atoms_with_no_defect": "In24 Ga24 Zn24 O96", "side_Å": 13.43, "film's_density_g/cm³": 5.24}, "charge": "+2", "metals_about_the_vacant_site_in_the_perfect_film": "GaZn2", "atoms_within_4_Å_of_the_defect_or_described_below,_by_their_numbers_in_this_cell,_xyz_in_Å": "the vacant site: 0.00 0.00 0.00; O 152: -1.20 1.11 -0.80; Zn 70: 0.67 -1.58 0.89; Zn 55: -0.02 0.25 -2.01; O 83: 0.35 -1.62 -1.38; Ga 46: -0.48 2.06 0.56; O 98: 1.30 2.04 0.90; O 131: 0.08 -0.80 2.63; O 126: -1.39 1.92 2.14; Zn 50: -1.08 -2.96 -1.08; O 129: 1.97 0.26 -2.69; O 86: 2.51 -2.06 1.08; O 92: -0.12 -3.37 0.72; Ga 27: 1.79 -1.67 -2.54; O 138: -1.18 0.72 -3.50; O 104: -2.64 -2.32 1.36; O 78: 3.71 0.55 0.61; Ga 42: 2.73 1.79 2.01; O 81: -0.40 3.80 -0.45; In 12: -1.42 0.38 3.62; In 15: 3.70 0.23 -1.43; In 16: -2.49 1.92 -2.44", "about_this_form": ["A wider search in r²SCAN has since found a lower form at this site and charge."], "nuclei": [{"nucleus": "¹⁷O of atom 83", "is": "the most changed O within 4 Å", "neighbours_(and_how_many_O_each_metal_has)": "Ga at 1.85 Å (4 O), Zn at 1.98 Å (4 O), Zn at 2.00 Å (4 O), Zn at 2.29 Å (4 O)", "from_the_defect_Å": 2.15, "in_the_perfect_film": "Ga at 1.79 Å (4 O), Zn at 1.91 Å (4 O), Zn at 1.96 Å (4 O)", "moved_from_there_Å": 0.94, "in_the_perfect_film_in_r²SCAN": {"C_Q_MHz": 4.73, "η": 0.99}, "C_Q_MHz": {"r²SCAN": -3.25, "LAK": -3.05, "HSE06": -3.4}, "η": {"r²SCAN": 0.64, "LAK": 0.64, "HSE06": 0.62}}, {"nucleus": "⁶⁷Zn of atom 70", "is": "the most changed metal within 4 Å", "neighbours": "O at 1.91, 1.96, 2.00 and 2.29 Å; nearest metal Zn at 2.97 Å", "from_the_defect_Å": 1.93, "in_the_perfect_film": "O at 1.88, 1.97, 1.98 and 2.02 Å; nearest metal Ga at 2.98 Å", "moved_from_there_Å": 0.28, "in_the_perfect_film_in_r²SCAN": {"C_Q_MHz": -18.9, "η": 0.13}, "C_Q_MHz": {"r²SCAN": 22.0, "LAK": 22.5, "HSE06": 22.4}, "η": {"r²SCAN": 0.27, "LAK": 0.26, "HSE06": 0.25}}], "other_atoms_within_4_Å": {"columns": "the atom (and its neighbours), its distance from the defect in Å, C_Q in MHz in the perfect film in r²SCAN, the same here in r²SCAN, LAK and HSE06, and η here in r²SCAN", "rows": ["O 152 (InGaZn, was InGa2) 1.82 5.49 4.25 3.93 4.43 0.57", "Zn 55 (4 O) 2.03 41.1 26.9 27.2 27.6 0.28", "Ga 46 (4 O) 2.19 12.2 30.4 30.5 31.3 0.42", "O 98 (Ga2Zn) 2.58 5.13 -5.00 -4.65 -5.24 0.73", "O 131 (InGaZn) 2.75 5.23 5.94 5.56 6.16 0.23", "O 126 (In2Ga) 3.20 4.71 5.20 4.64 5.52 0.63", "Zn 50 (4 O) 3.33 -16.7 -19.1 -19.3 -19.9 0.86", "O 129 (In2GaZn) 3.34 2.63 -2.04 -1.92 2.13 0.92", "O 86 (Ga2Zn) 3.43 3.89 4.09 3.77 4.27 0.49", "O 92 (GaZn3) 3.45 1.92 1.78 1.73 1.81 0.59", "Ga 27 (4 O) 3.53 22.2 -20.5 -20.6 -21.6 0.91", "O 138 (InGaZn) 3.76 4.75 2.98 2.75 3.05 0.35", "O 104 (In2Ga) 3.77 4.24 -3.63 -3.33 -3.81 0.96", "O 78 (InGa2Zn) 3.80 3.92 3.78 3.53 3.97 0.59", "Ga 42 (5 O) 3.83 8.4 16.5 16.6 17.0 0.78", "O 81 (Ga3Zn, was InGa2Zn) 3.84 -1.79 4.58 4.33 4.76 0.31", "In 12 (5 O) 3.91 213 155 151 162 0.43", "In 15 (5 O) 3.98 -209 -153 -150 -162 0.73", "In 16 (6 O) 3.98 186 194 191 200 0.58"]}, "run_times": ["r²SCAN ground state, with core levels and field gradients, in VASP, 2 runs (167 to 168 atoms): 1,159 to 1,201 s each on 16 vCPUs (AMD EPYC, Intel Xeon).", "LAK ground state, with core levels and field gradients, in VASP (167 atoms): 921 s on 16 vCPUs (AMD EPYC).", "HSE06 ground state, with core levels and field gradients, in VASP (167 atoms): 2,650 s on 16 vCPUs (Intel Xeon)."]}